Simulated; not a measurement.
{"conductor": "NiAl (CsCl type)", "grain_boundary": "asymmetric 52.2° boundary (3 -4 0)/(2 -11 10) (Σ75)", "guest": "O", "series": ["One O atom in each repeat of the asymmetric 52.2° boundary (3 -4 0)/(2 -11 10) (Σ75) of NiAl (CsCl type)"], "method_of_the_energies": "Plane-wave PAW DFT in our DFT code, at 0 K, without vibrations or spin–orbit coupling. The periodic cell has 312 atoms, and two boundaries about 15 Å apart, which an inversion makes alike. r²SCAN relaxed its atoms (to 0.015 eV/Å, on a coarser mesh, and without the program's test for saddles) and its third vector. The energies are single points on a mesh of 18 k-points in the whole zone, in a single layer along the normal, with a Gaussian smearing of 0.15 eV extrapolated to none, and with the search for lower electronic states on. Those in PBEsol and RPBE are on r²SCAN's structures, scaled evenly to each method's own bulk volume. The plane waves fade out smoothly around 540 eV in r²SCAN, 510 eV in PBEsol and 510 eV in RPBE. The segregation energy is the cost of moving the guest to the boundary from the perfect crystal, so a negative one favours the boundary. In the perfect crystal the guest is taken as an added atom, and has the lowest of 1 form that r²SCAN relaxed, in holes that a learned potential proposed. That cell is fixed, and has 144 sites and 84 k-points. Any of the host's formula units that are gained or lost count at the bulk's energy. The clean boundary has the same cutoffs and k-points.", "method_of_the_resistance": "Landauer transmission at zero bias between two semi-infinite perfect crystals, from plane-wave PAW DFT in our DFT code, in r²SCAN, PBEsol and LAK (the meta-GGA of Lebeda, Aschebrock and Kümmel), all on one structure. The junction's potential comes from a slab of 471 atoms, with about 15 Å or more of each crystal, k-points that span 38 Å or more, a Gaussian smearing of 0.1 eV and no search for lower electronic states. Each crystal's potential comes from a bulk run of its own. The plane waves fade out smoothly around 540 eV in r²SCAN, 510 eV in PBEsol and 570 eV in LAK. The conductance per area, G, is averaged over the electrons' energies at 300 K, with the atoms at rest, and is summed over 50 inequivalent k-points in r²SCAN, on a fixed mesh of 12×8. With G₁ and G₂ the perfect crystals' ballistic conductances, the specific resistance is 1/G − (1/G₁ + 1/G₂)/2, a formula that takes the arriving electrons' directions to be randomised. 1 fΩ m² is 10⁻¹⁵ Ω m². The junction is one boundary of the periodic cell, cut midway to the next on each side, and not relaxed again. The program's second, refined self-consistent run was left out.", "structure_found_by": "The clean boundary is the lowest that r²SCAN relaxed after a search on learned potentials. The learned potential PET-MAD relaxed one O atom in each of 209 of the boundary's holes, which gave 141 unlike sites that lie within 4 Å of its plane and beside a disturbed atom. This series takes that potential's three lowest, and others spread evenly over its ranks. This one was number 1 from the lowest, and r²SCAN relaxed it, with no annealing. The guests repeat with the cell.", "tests": "For three lone O and C atoms at such boundaries in Ru and Cu, finer meshes at the boundary changed the segregation energy by at most 0.025 eV (2.5%). A finer sum over k-points, with 15 Å of each crystal in place of 11, changed the added resistance by at most 3% of itself. Thicker grains weren't tested with a guest. Without one, grains about 1.7 times as thick changed the resistance by 7% in MoSi2, by 4% in Cu and by under 2% in seven other conductors. On 15 ordered grain boundaries in 11 conductors, 25 Å of each crystal in the slab changed the resistance by at most 0.5%. As a second code, SIESTA with TBtrans repeated 21 of our smaller general boundaries and faults in PBEsol, on the same structures and by the same formula. Of those, 9 had guests, and all were drawn at random. Our DFT code's whole resistance differed from SIESTA's by a median 0.9%, and by at most 19%.", "lab_check": "We found no usable measurement of what a known amount of an impurity adds to a boundary's resistance. On elemental metals' clean boundaries this method missed its lab check, as in earlier studies, since real polycrystals resisted up to several times as much. These energies haven't been compared with measurements.", "geometry": {"chosen": "At random, from the boundaries with unlike planes on the two sides that fit a small periodic cell, are turned by over 15° and lie over 10° from a symmetric one, leaving out those near Σ3 to Σ11. It stands for a general boundary, but isn't a draw from a real film's.", "lower grain": {"plane": "(3 -4 0)", "along_x": "[0 0 -1]"}, "upper grain": {"plane": "(2 -11 10)", "along_x": "[-1 -2 -2]"}, "disorientation_deg": 52.2, "that_smallest_equivalent_rotation's_axis_from_the_boundary's_normal_deg": 90, "sigma": 75, "largest_strain_of_either_grain_in_the_plane_percent": 0.0, "r²SCAN_lattice_constants_A": [2.864, 2.864, 2.864]}, "doubts": ["Some of these results are doubtful; see the notes after them."], "guests_per_nm2": 0.81, "resistance": {"r²SCAN": {"specific_resistance_fOhm_m2": 0.768, "conductance_per_fOhm_m2": 0.5752, "perfect_crystal's_ballistic_conductance_per_fOhm_m2": {"lower grain": 1.03, "upper grain": 1.04}, "percent_of_channels_reflected": {"lower grain": 43.9, "upper grain": 44.4}, "percent_that_must_reflect_for_want_of_a_channel_at_the_same_wavevector_of_this_cell": {"lower grain": 4.0, "upper grain": 4.0}, "change_in_the_resistance_on_every_other_k_point_percent": 0.9}, "PBEsol": {"specific_resistance_fOhm_m2": 0.726, "conductance_per_fOhm_m2": 0.5905, "perfect_crystal's_ballistic_conductance_per_fOhm_m2": {"lower grain": 1.03, "upper grain": 1.04}, "percent_of_channels_reflected": {"lower grain": 42.7, "upper grain": 43.1}, "percent_that_must_reflect_for_want_of_a_channel_at_the_same_wavevector_of_this_cell": {"lower grain": 3.0, "upper grain": 4.0}, "change_in_the_resistance_on_every_other_k_point_percent": 0.8}, "LAK": {"specific_resistance_fOhm_m2": 0.83, "conductance_per_fOhm_m2": 0.5553, "perfect_crystal's_ballistic_conductance_per_fOhm_m2": {"lower grain": 1.02, "upper grain": 1.04}, "percent_of_channels_reflected": {"lower grain": 45.8, "upper grain": 46.4}, "percent_that_must_reflect_for_want_of_a_channel_at_the_same_wavevector_of_this_cell": {"lower grain": 4.0, "upper grain": 5.0}, "change_in_the_resistance_on_every_other_k_point_percent": 1.1}}, "its_range_across_methods_as_percent_of_their_mean": 13.4, "resistivity_that_one_such_boundary_across_a_line_every_10_nm_would_add_uOhm_cm": {"r²SCAN": 7.68, "PBEsol": 7.26, "LAK": 8.3}, "the_clean_boundary": {"r²SCAN_energy_J_m2": 1.31, "specific_resistance_fOhm_m2": {"r²SCAN": 0.723, "PBEsol": 0.689, "LAK": 0.778}}, "added_resistance": {"fOhm_m2": {"r²SCAN": 0.045, "PBEsol": 0.038, "LAK": 0.052}, "as_percent_of_the_clean": {"r²SCAN": 6.3, "PBEsol": 5.4, "LAK": 6.7}, "agreement": "Every method has the resistance rise.", "fOhm_m2_on_every_other_k_point": {"r²SCAN": 0.049, "PBEsol": 0.04, "LAK": 0.055}}, "the_boundary": {"about": "In r²SCAN, against the perfect crystal with as many atoms. An atom is disturbed if its dozen or so nearest neighbours lie, as a root mean square, over 0.25 Å from their places on either side, where one of the wrong element counts as missing. Those counts, the distances and the holes are of the host's atoms alone. A guest's neighbours reach to 1.25 times its shortest bond to another element, allowing for the atoms' sizes.", "guests": [{"height_over_the_boundary's_plane_A": -0.4, "neighbours_A": [["Al", 1.79], ["Al", 1.79], ["Al", 1.85], ["Ni", 2.25]], "Voronoi_volume_A3": 10.5}], "the_guest_in_the_bulk": {"sort": "an added atom", "neighbours_A": [["Al", 1.76], ["Al", 1.77], ["Ni", 1.92], ["Ni", 1.93]], "Voronoi_volume_A3": 8.4}, "farthest_that_a_host_atom_moved_A": 0.62, "with_the_guests": {"repeat's_area_A2": 123.0, "excess_volume_A3_per_A2": 0.35, "disturbed_atoms_per_nm2": 43.9, "thickness_of_their_layer_A": 6.7, "change_in_pairs_within_2.67_A_per_nm2": {"Al–Al": 5.7, "Al–Ni": -36.6, "Ni–Ni": 13.8}, "shortest_distances_A": {"Al–Al": {"here": 2.59, "in_the_bulk": 2.86}, "Al–Ni": {"here": 2.28, "in_the_bulk": 2.48}, "Ni–Ni": {"here": 2.39, "in_the_bulk": 2.86}}, "roomiest_hole's_distance_to_its_atoms_A": {"here": 2.14, "in_the_bulk": 1.6}}, "clean": {"repeat's_area_A2": 123.0, "excess_volume_A3_per_A2": 0.29, "disturbed_atoms_per_nm2": 44.7, "thickness_of_their_layer_A": 6.8, "change_in_pairs_within_2.67_A_per_nm2": {"Al–Al": 7.3, "Al–Ni": -33.3, "Ni–Ni": 17.1}, "shortest_distances_A": {"Al–Al": {"here": 2.61, "in_the_bulk": 2.86}, "Al–Ni": {"here": 2.27, "in_the_bulk": 2.48}, "Ni–Ni": {"here": 2.38, "in_the_bulk": 2.86}}, "roomiest_hole's_distance_to_its_atoms_A": {"here": 2.08, "in_the_bulk": 1.6}}}, "structure": {"repeat_in_the_plane_A": [[8.5913, 0.0, 0.0], [-2.8638, 14.3188, 0.0]], "lower_crystal": {"fills_the_heights_below_A": -0.143, "vectors_A": [[-2.8638, 0.0, 0.0], [0.0, -14.3188, 0.0], [0.0, -4.0093, 0.5728]], "atoms_A": [["Ni", 4.296, 12.314, 0.286], ["Al", 2.864, 14.319, 0.0]]}, "atoms_between_A": [["Al", 5.727, -0.01, -0.008], ["Al", 0.0, 0.0, 0.0], ["Al", 2.864, 0.01, 0.008], ["Ni", 1.423, 12.303, 0.123], ["Ni", 4.307, 12.293, 0.133], ["Ni", -1.424, 12.328, 0.14], ["Al", -0.017, 10.299, 0.418], ["Al", 2.88, 10.287, 0.432], ["Al", 5.739, 10.297, 0.438], ["Ni", 1.41, 8.291, 0.818], ["Ni", 4.312, 8.287, 0.834], ["Ni", -1.431, 8.279, 0.846], ["Al", -0.011, 6.295, 1.171], ["Al", 2.846, 6.307, 1.178], ["Al", 5.739, 6.302, 1.19], ["Ni", 4.272, 4.332, 1.555], ["Ni", 7.177, 4.305, 1.566], ["Ni", 1.424, 4.296, 1.592], ["Al", -0.026, 2.292, 1.85], ["Al", 2.89, 2.307, 1.857], ["Al", 5.732, 2.316, 1.88], ["Ni", 4.332, 0.297, 2.049], ["Ni", 1.432, 0.309, 2.058], ["Ni", 7.146, 0.282, 2.071], ["Al", 2.877, 12.573, 2.124], ["Al", 0.0, 12.61, 2.162], ["Al", 5.753, 12.595, 2.17], ["Ni", 1.4, 10.589, 2.356], ["Ni", 4.334, 10.555, 2.41], ["Ni", -1.419, 10.59, 2.424], ["Al", 2.825, 8.589, 2.791], ["Al", -0.022, 8.597, 2.834], ["Al", 5.761, 8.586, 2.843], ["Ni", 4.279, 6.625, 3.173], ["Ni", 1.373, 6.617, 3.176], ["Ni", 7.183, 6.585, 3.215], ["Al", 5.69, 4.614, 3.494], ["Al", 0.035, 4.586, 3.585], ["Al", 2.819, 4.594, 3.6], ["Ni", 1.422, 2.506, 3.802], ["Ni", 7.177, 2.628, 3.958], ["Ni", 4.318, 2.654, 3.969], ["Al", 2.924, 0.6, 4.078], ["Ni", 4.29, 12.834, 4.103], ["Ni", 1.483, 12.895, 4.103], ["Al", -0.034, 0.571, 4.104], ["Al", 5.758, 0.634, 4.139], ["Ni", -1.383, 12.926, 4.203], ["Al", 2.826, 10.829, 4.29], ["Al", 0.032, 10.896, 4.374], ["Al", 5.808, 10.859, 4.416], ["Ni", 4.265, 8.867, 4.763], ["Ni", 1.333, 8.852, 4.862], ["Ni", -1.357, 8.909, 4.948], ["Al", 2.796, 6.93, 5.095], ["Al", 5.712, 6.978, 5.181], ["Al", -0.044, 6.828, 5.299], ["Ni", 7.042, 4.889, 5.379], ["Ni", 4.31, 4.937, 5.501], ["Al", 2.945, 2.681, 5.928], ["Al", 0.02, 2.971, 5.975], ["Ni", 1.387, 0.663, 6.045], ["Al", 2.935, 13.118, 6.105], ["Al", 5.821, 2.96, 6.115], ["Ni", 4.214, 11.056, 6.132], ["Al", 5.659, 13.017, 6.16], ["Al", 0.2, 13.242, 6.188], ["Ni", 1.521, 11.108, 6.223], ["Ni", 7.252, 0.888, 6.303], ["Ni", 4.526, 0.95, 6.315], ["Ni", -1.236, 11.287, 6.324], ["O", 1.605, 3.588, 6.701], ["Al", 2.809, 9.172, 6.818], ["Al", 5.546, 9.141, 6.845], ["Al", 2.084, 5.278, 7.041], ["Ni", 3.842, 6.979, 7.203], ["Ni", 1.186, 7.493, 7.291], ["Al", 5.769, 5.571, 7.356], ["Ni", -0.375, 5.472, 7.374], ["Ni", -1.33, 7.712, 7.392], ["Al", 0.022, 9.757, 7.582], ["Ni", 5.705, 11.077, 8.128], ["Al", 3.3, 11.495, 8.197], ["Ni", 0.965, 12.237, 8.267], ["Al", -1.366, 12.879, 8.294], ["Ni", 2.901, 0.569, 8.313], ["Al", 0.507, 1.151, 8.34], ["Ni", 4.726, 13.511, 8.357], ["Al", 2.434, 14.258, 8.428], ["Al", 4.45, 2.527, 8.608], ["Ni", 6.802, 1.902, 8.644], ["Ni", 2.093, 3.198, 8.858], ["Al", -0.295, 3.803, 9.02], ["Al", 3.665, 5.181, 9.148], ["Ni", 1.238, 5.789, 9.277], ["Ni", 5.985, 4.382, 9.291], ["Al", 2.676, 7.831, 9.311], ["Ni", 5.15, 7.132, 9.348], ["Al", -1.143, 6.418, 9.412], ["Al", 6.449, 9.171, 9.523], ["Ni", 0.235, 8.411, 9.585], ["Ni", 4.036, 9.845, 9.803], ["Al", 1.565, 10.481, 9.897], ["Ni", -0.818, 11.163, 9.954], ["Al", 5.345, 11.948, 10.212], ["Ni", 2.911, 12.601, 10.265], ["Al", 0.548, 13.274, 10.316], ["Ni", -1.814, 13.976, 10.369], ["Al", 7.269, 0.261, 10.499], ["Al", 2.555, 1.575, 10.592], ["Ni", 4.892, 0.924, 10.6], ["Ni", 0.217, 2.191, 10.714], ["Ni", 4.032, 3.529, 10.935], ["Al", 6.41, 2.801, 10.942], ["Al", 1.649, 4.202, 11.047], ["Ni", -0.751, 4.825, 11.226], ["Ni", 3.058, 6.224, 11.271], ["Al", 5.454, 5.569, 11.279], ["Al", 0.694, 6.865, 11.43], ["Ni", 6.882, 7.587, 11.466], ["Al", 4.514, 8.211, 11.542], ["Ni", 2.14, 8.857, 11.593], ["Al", -0.28, 9.56, 11.747], ["Ni", 5.918, 10.23, 11.852], ["Al", 3.499, 10.901, 11.994], ["Ni", 1.104, 11.603, 12.077], ["Al", -1.288, 12.265, 12.165], ["Ni", 4.892, 12.936, 12.35], ["Al", 2.52, 13.604, 12.435], ["Ni", 0.142, 14.285, 12.483], ["Al", 0.633, 0.6, 12.59], ["Ni", 6.85, 1.239, 12.75], ["Al", 4.471, 1.942, 12.799], ["Ni", 2.098, 2.585, 12.833], ["Al", -0.282, 3.223, 12.977], ["Ni", 5.934, 3.934, 13.086], ["Al", 3.53, 4.602, 13.13], ["Ni", 1.114, 5.236, 13.235], ["Al", 7.344, 5.958, 13.339], ["Ni", 4.958, 6.623, 13.411], ["Al", 2.575, 7.266, 13.478], ["Ni", 0.185, 7.957, 13.572], ["Al", 6.394, 8.627, 13.682], ["Ni", 4.005, 9.27, 13.777], ["Al", 1.621, 9.944, 13.848], ["Ni", -0.766, 10.641, 13.948], ["Al", 5.427, 11.283, 14.094], ["Ni", 3.027, 11.946, 14.226], ["Al", 0.644, 12.642, 14.295], ["Ni", -1.74, 13.291, 14.391], ["Al", 4.462, 13.946, 14.542], ["Ni", 4.936, 0.318, 14.629], ["Al", 2.562, 0.985, 14.691], ["Ni", 0.177, 1.627, 14.78], ["Al", 6.384, 2.311, 14.903], ["Ni", 4.01, 2.995, 14.975], ["Al", 1.623, 3.635, 15.047], ["Ni", -0.769, 4.321, 15.146]], "upper_crystal": {"fills_the_heights_above_A": 15.194, "vectors_A": [[-8.5913, 0.0, 0.0], [2.8638, -14.3188, 0.0], [3.8184, 1.3364, 0.1909]], "atoms_A": [["Ni", -0.769, 4.321, 15.146], ["Al", -3.156, 4.989, 15.241]]}}, "notes_on_the_results": {"doubts": ["The segregation energy counts from the guest as an added atom in the bulk. ", "Atoms in the middle between the two boundaries lie up to 0.2 Å from the crystal's sites, so the junction is strained where it meets the perfect crystals, and a longer cell may give other values.", "In r²SCAN, PBEsol and LAK: a crystal's potential in the slab strays from its bulk's by over 0.15 eV somewhere, so the slab may be too short."]}, "run_times": ["relaxations of the guest in the boundary's holes, on the learned potential PET-MAD (312 atoms): 1,050 s on 32 vCPUs (Intel Xeon).", "r²SCAN relaxation of the boundary with its guest, in our DFT code (312 atoms): 16 s on one H100.", "r²SCAN single points of the grains' perfect crystals, in our DFT code, 2 runs (2 atoms): 10 to 21 s each on one H200.", "r²SCAN relaxation of the clean boundary, in our DFT code (310 atoms): 15 s on one H200.", "relaxations of the guest in the perfect crystal's holes, on the learned potential PET-MAD (145 atoms): 73 s on 32 vCPUs (AMD EPYC).", "r²SCAN relaxation of the guest in the perfect crystal, in our DFT code (145 atoms): 14 s on one H200.", "r²SCAN single point of the perfect supercell, in our DFT code, 2 runs (144 atoms): 7 to 56 s each on one H200.", "r²SCAN single point of the guest in the perfect crystal, in our DFT code (145 atoms): 77 s on one H200.", "PBEsol relaxation of the bulk, in our DFT code (2 atoms): 6 s on 16 vCPUs (AMD EPYC).", "PBEsol single point of the guest in the perfect crystal, in our DFT code (145 atoms): 37 s on one H200.", "PBEsol single point of the perfect supercell, in our DFT code (144 atoms): 54 s on one H200.", "RPBE relaxation of the bulk, in our DFT code (2 atoms): 6 s on 16 vCPUs (AMD EPYC).", "RPBE single point of the guest in the perfect crystal, in our DFT code (145 atoms): 45 s on one H200.", "RPBE single point of the perfect supercell, in our DFT code (144 atoms): 29 s on one H200.", "r²SCAN single point of the bicrystal with its guests, in our DFT code (312 atoms): 96 s on one H100.", "PBEsol single point of the bicrystal with its guests, in our DFT code (312 atoms): 36 s on one H100.", "PBEsol single points of the grains' perfect crystals, in our DFT code (2 atoms): 18 s on one H200.", "RPBE single point of the bicrystal with its guests, in our DFT code (312 atoms): 39 s on one H100.", "RPBE single points of the grains' perfect crystals, in our DFT code (2 atoms): 11 s on one H200.", "r²SCAN single point of the bicrystal, in our DFT code (310 atoms): 71 s on one H200.", "PBEsol single point of the bicrystal, in our DFT code (310 atoms): 29 s on one H200.", "RPBE single point of the bicrystal, in our DFT code (310 atoms): 30 s on one H200.", "r²SCAN transmission in our DFT code (471 atoms): 390 s on one H100.", "PBEsol transmission in our DFT code (471 atoms): 332 s on one H100.", "LAK transmission in our DFT code (471 atoms): 731 s on one H100.", "r²SCAN transmission in our DFT code (470 atoms): 350 s on one H200.", "PBEsol transmission in our DFT code (470 atoms): 267 s on one H200.", "LAK transmission in our DFT code (470 atoms): 378 s on one H200.", "r²SCAN relaxation of the boundary with its guests taken out again, in our DFT code (310 atoms): 18 s on one H100."]}